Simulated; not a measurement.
{"material": "amorphous Sr₀.₈Si₀.₂O₁.₂ on InP", "family": "amorphous insulators on silicon, germanium and other cubic channels", "design": {"channel": "InP", "host": "Sr", "guest": "Si", "share": 0.2, "nitrogen": 0}, "what": "one periodic stack of amorphous Sr₀.₈Si₀.₂O₁.₂ and InP(001), with two interfaces", "formula": "In48Sr52O90P40Si13", "method": "A stack is periodic, with two abrupt interfaces on InP(001), and has no native oxide, interlayer, hydrogen or fixed charge. Both of the channel's faces end in In. The insulator has just enough extra anions to take the electrons of the faces' cut bonds. The insulator was melted and quenched between the faces by the learned potential PET-MAD, with every mass set to 25 u, under restraints that keep the channel whole, its back bonds free of anions, the anions apart and the film unpolarised. Then r²SCAN relaxed it for up to about eight steps at one k-point, with the channel's inner planes held, and lined up the two sides by the potentials at their atoms. The insulator's edges are medians over 6 cells of the glass alone, which PET-MAD quenched and r²SCAN relaxed. They are from PBE0 with 1/ε∞ of exact exchange, in one snapshot of PET-MAD's zero-point and 300 K vibrations. The channel's edges are HSE06's at r²SCAN's lattice, with the valence edge raised as spin–orbit coupling raises r²SCAN's. The code is our DFT code, but for the channel's lattice and spin–orbit shift and the glass's ε∞, which are VASP's.", "check_against_measurements": {"summary": "This method failed its check, against internal photoemission from one group on 12 channels and photoemission from seven groups on silicon. Between channels, a change in the insulator's conduction edge over the channel's valence edge was 0.68 eV off (root mean square), where 0.5 was allowed and predicting no change gives 0.70. A change of insulator was 0.69 eV off for electrons, against 0.64, and 0.87 for holes, against 0.92. Without silica, both were about twice as far off as predicting no change. Against internal photoemission, the conduction edges of insulators other than silica lay 0.5 eV too low on silicon, on average, and 0.5 eV too high on germanium. Barriers for holes were 0.7 eV too high on average, and Al₂O₃'s and HfO₂'s on silicon 0.9 to 2.3 eV too high. Nine of the alloy channels weren't compared, SiGe among them. The channel's gap, which the barrier for electrons subtracts, is unchecked, as are the density, the permittivity and the bonds.", "properties": {}}, "caveats": ["The potential feels no long-range field, and it sets where the ions near the interface end up, and so the interface's dipole. Melting eight pairs again in r²SCAN moved their mean barriers by up to 0.7 eV, and the standard errors leave that out.", "A stack has a gap if r²SCAN gives it over 0.3 eV at its one k-point. The others are averaged in, and the mean is unsound if they are the majority.", "By our own rule, a cell is partly crystallised if its cations' strongest Bragg peak is over half a perfect crystal's. Glassy ones have 0.15 to 0.4 of it, and some lie between.", "The hybrid's gaps of these glasses can miss those of real films by about 2 eV either way. Silica's is 9.9 eV against a measured 8.9 (Afanas'ev and Stesmans, 2000)."], "this_stack": {"electron_barrier_ev": 2.257, "hole_barrier_ev": 1.502, "r2scan_gap_at_one_k_point_ev": 1.803}, "mean_of_all_stacks": {"electron_barrier_ev": 2.122, "hole_barrier_ev": 1.636, "percent_with_a_gap": 100.0}, "partly_crystallised": false, "strongest_bragg_peak_of_the_cations": 0.148, "mean_atom_of_the_channel_faces": {"bonds_to_insulator_anions": 2.188, "bonds_to_insulator_cations": 0.0, "bonds_along_the_face": 0.0, "share_with_under_four_bonds": 0.0}, "largest_force_left_ev_angstrom": 0.297, "quench_ps": 13.8, "structure_from_learned_potential": {"lattice_angstrom": [[11.81, 0.0, 0.0], [0.0, 11.81, 0.0], [0.0, 0.0, 36.984]], "sites_fractional": [["In", 0.9977, 0.004, 0.4051], ["In", 0.25, 0.2448, 0.3909], ["In", 0.0188, 0.5092, 0.3981], ["In", 0.2349, 0.7334, 0.3983], ["In", 0.4684, 0.9514, 0.3996], ["In", 0.7828, 0.2926, 0.4034], ["In", 0.4707, 0.4825, 0.4021], ["In", 0.766, 0.7593, 0.4007], ["P", 0.126, 0.3759, 0.3558], ["P", 0.386, 0.1127, 0.36], ["P", 0.1201, 0.8775, 0.3626], ["P", 0.3743, 0.6213, 0.3593], ["P", 0.6238, 0.3796, 0.3645], ["P", 0.8759, 0.1368, 0.363], ["P", 0.6198, 0.8629, 0.3599], ["P", 0.878, 0.6245, 0.3612], ["In", 0.9968, 0.2481, 0.3191], ["In", 0.2473, 0.9962, 0.3202], ["In", 0.9993, 0.7532, 0.3204], ["In", 0.2512, 0.5012, 0.318], ["In", 0.5056, 0.2501, 0.3202], ["In", 0.7504, 0.0023, 0.3233], ["In", 0.4978, 0.746, 0.3186], ["In", 0.7494, 0.5011, 0.3207], ["P", 0.125, 0.125, 0.2794], ["P", 0.375, 0.375, 0.2794], ["P", 0.125, 0.625, 0.2794], ["P", 0.375, 0.875, 0.2794], ["P", 0.625, 0.125, 0.2794], ["P", 0.875, 0.375, 0.2794], ["P", 0.625, 0.625, 0.2794], ["P", 0.875, 0.875, 0.2794], ["In", 0.0, 0.0, 0.2395], ["In", 0.25, 0.25, 0.2395], ["In", 0.0, 0.5, 0.2395], ["In", 0.25, 0.75, 0.2395], ["In", 0.5, 0.0, 0.2395], ["In", 0.75, 0.25, 0.2395], ["In", 0.5, 0.5, 0.2395], ["In", 0.75, 0.75, 0.2395], ["P", 0.125, 0.375, 0.1996], ["P", 0.375, 0.125, 0.1996], ["P", 0.125, 0.875, 0.1996], ["P", 0.375, 0.625, 0.1996], ["P", 0.625, 0.375, 0.1996], ["P", 0.875, 0.125, 0.1996], ["P", 0.625, 0.875, 0.1996], ["P", 0.875, 0.625, 0.1996], ["In", 0.0, 0.25, 0.1597], ["In", 0.25, 0.0, 0.1597], ["In", 0.0, 0.75, 0.1597], ["In", 0.25, 0.5, 0.1597], ["In", 0.5, 0.25, 0.1597], ["In", 0.75, 0.0, 0.1597], ["In", 0.5, 0.75, 0.1597], ["In", 0.75, 0.5, 0.1597], ["P", 0.125, 0.125, 0.1197], ["P", 0.375, 0.375, 0.1197], ["P", 0.125, 0.625, 0.1197], ["P", 0.375, 0.875, 0.1197], ["P", 0.625, 0.125, 0.1197], ["P", 0.875, 0.375, 0.1197], ["P", 0.625, 0.625, 0.1197], ["P", 0.875, 0.875, 0.1197], ["In", 0.0019, 0.9979, 0.0792], ["In", 0.2519, 0.2489, 0.0778], ["In", 0.0012, 0.4975, 0.0782], ["In", 0.2509, 0.749, 0.0805], ["In", 0.5067, 0.995, 0.0803], ["In", 0.756, 0.2475, 0.0782], ["In", 0.5012, 0.4989, 0.0802], ["In", 0.7565, 0.7484, 0.0786], ["P", 0.1367, 0.388, 0.0374], ["P", 0.3785, 0.1103, 0.0405], ["P", 0.135, 0.878, 0.0397], ["P", 0.3706, 0.6187, 0.0412], ["P", 0.6345, 0.3849, 0.0386], ["P", 0.8852, 0.1233, 0.0363], ["P", 0.6453, 0.8865, 0.0381], ["P", 0.8779, 0.6245, 0.0364], ["In", 0.0318, 0.2446, 0.9999], ["In", 0.2671, 0.9737, 0.9936], ["In", 0.0254, 0.7417, 0.0008], ["In", 0.2557, 0.5252, 0.9878], ["In", 0.5177, 0.2379, 0.0075], ["In", 0.7479, 0.0306, 0.9905], ["In", 0.5014, 0.7549, 0.011], ["In", 0.7457, 0.5114, 0.993], ["Sr", 0.8942, 0.8807, 0.851], ["Si", 0.6188, 0.3452, 0.8414], ["O", 0.1351, 0.113, 0.517], ["O", 0.6901, 0.7997, 0.6364], ["O", 0.9611, 0.2185, 0.9508], ["O", 0.9787, 0.7868, 0.7955], ["O", 0.3828, 0.1511, 0.4873], ["Sr", 0.2369, 0.0301, 0.8782], ["Sr", 0.3543, 0.2718, 0.5391], ["O", 0.4464, 0.7152, 0.5901], ["Sr", 0.7534, 0.2671, 0.5168], ["Sr", 0.6563, 0.0534, 0.8703], ["O", 0.089, 0.662, 0.5859], ["O", 0.22, 0.941, 0.9407], ["Si", 0.5233, 0.7575, 0.555], ["O", 0.8264, 0.7171, 0.8858], ["Sr", 0.0928, 0.3328, 0.9051], ["Si", 0.0976, 0.2379, 0.5315], ["O", 0.0784, 0.8825, 0.8728], ["O", 0.7575, 0.7764, 0.8096], ["O", 0.9614, 0.0293, 0.5971], ["O", 0.8956, 0.7757, 0.5631], ["Si", 0.9473, 0.1914, 0.8527], ["O", 0.0676, 0.2763, 0.7376], ["Sr", 0.8092, 0.6692, 0.5036], ["O", 0.0604, 0.1448, 0.8732], ["Sr", 0.7535, 0.0014, 0.4554], ["Si", 0.2609, 0.6141, 0.7163], ["O", 0.4803, 0.3526, 0.8404], ["Sr", 0.9466, 0.2348, 0.6038], ["O", 0.9271, 0.4552, 0.6096], ["O", 0.6187, 0.0107, 0.6346], ["O", 0.6744, 0.5447, 0.6465], ["Sr", 0.1947, 0.0385, 0.5779], ["Sr", 0.165, 0.7917, 0.8207], ["O", 0.9174, 0.3891, 0.4245], ["Sr", 0.2429, 0.0275, 0.4672], ["O", 0.1459, 0.2539, 0.5722], ["O", 0.4632, 0.8006, 0.7603], ["O", 0.9482, 0.8324, 0.9595], ["O", 0.6414, 0.1639, 0.975], ["Sr", 0.6638, 0.8657, 0.7573], ["O", 0.4015, 0.0961, 0.5756], ["O", 0.1667, 0.5713, 0.8169], ["O", 0.9656, 0.037, 0.46], ["Sr", 0.4164, 0.3692, 0.9038], ["Sr", 0.0169, 0.7982, 0.7215], ["O", 0.3015, 0.5912, 0.6748], ["Sr", 0.5521, 0.4897, 0.5188], ["O", 0.2344, 0.6814, 0.8744], ["O", 0.1905, 0.1576, 0.9802], ["O", 0.8331, 0.7234, 0.7458], ["Sr", 0.3382, 0.9082, 0.7118], ["O", 0.3746, 0.5933, 0.744], ["O", 0.1072, 0.8511, 0.5483], ["Sr", 0.7663, 0.292, 0.9302], ["Sr", 0.3525, 0.4738, 0.8062], ["O", 0.6499, 0.3012, 0.7996], ["O", 0.7144, 0.9711, 0.938], ["O", 0.9748, 0.2574, 0.673], ["Sr", 0.9882, 0.4675, 0.5464], ["Sr", 0.7712, 0.6858, 0.6853], ["O", 0.4778, 0.5435, 0.454], ["O", 0.79, 0.4836, 0.5288], ["O", 0.8726, 0.5793, 0.8001], ["Sr", 0.7559, 0.7679, 0.9425], ["O", 0.3451, 0.8476, 0.4263], ["O", 0.9579, 0.2432, 0.5319], ["O", 0.6815, 0.4673, 0.8451], ["O", 0.7086, 0.7486, 0.4529], ["Sr", 0.422, 0.9278, 0.6126], ["O", 0.5247, 0.6122, 0.7961], ["O", 0.6283, 0.6716, 0.5458], ["Sr", 0.282, 0.6587, 0.5522], ["O", 0.2842, 0.9969, 0.8133], ["O", 0.2424, 0.3716, 0.9569], ["Sr", 0.7052, 0.4946, 0.7724], ["Si", 0.1831, 0.5584, 0.861], ["Sr", 0.498, 0.6452, 0.6537], ["O", 0.0632, 0.5354, 0.8818], ["Sr", 0.2585, 0.3208, 0.7201], ["O", 0.721, 0.2222, 0.451], ["Sr", 0.0737, 0.5544, 0.644], ["O", 0.5437, 0.9965, 0.448], ["O", 0.1501, 0.1388, 0.4216], ["Si", 0.5332, 0.5817, 0.9437], ["Sr", 0.578, 0.1959, 0.602], ["O", 0.2645, 0.2068, 0.9124], ["O", 0.1376, 0.3367, 0.5032], ["O", 0.1523, 0.5964, 0.4243], ["O", 0.6092, 0.6357, 0.9789], ["Sr", 0.8636, 0.5124, 0.8762], ["O", 0.7462, 0.0439, 0.5241], ["Sr", 0.5252, 0.039, 0.5211], ["Sr", 0.0094, 0.2361, 0.4571], ["O", 0.3964, 0.5837, 0.9529], ["O", 0.1447, 0.6489, 0.9698], ["O", 0.4652, 0.9602, 0.8835], ["Sr", 0.0259, 0.0202, 0.934], ["O", 0.9742, 0.2258, 0.8105], ["O", 0.6064, 0.0231, 0.803], ["O", 0.3034, 0.2961, 0.779], ["Sr", 0.4519, 0.8983, 0.8213], ["Sr", 0.3493, 0.7705, 0.923], ["Si", 0.0282, 0.7379, 0.5533], ["O", 0.418, 0.8711, 0.9783], ["Sr", 0.0352, 0.4578, 0.7756], ["O", 0.8825, 0.4017, 0.7242], ["Sr", 0.827, 0.0732, 0.6723], ["O", 0.2174, 0.7432, 0.7237], ["O", 0.5502, 0.6786, 0.9123], ["O", 0.0194, 0.6541, 0.5184], ["O", 0.4975, 0.8555, 0.6708], ["O", 0.412, 0.2223, 0.9617], ["O", 0.2661, 0.4523, 0.8685], ["O", 0.7014, 0.9208, 0.6966], ["O", 0.2284, 0.9569, 0.6367], ["O", 0.3501, 0.4858, 0.528], ["O", 0.8574, 0.1782, 0.7281], ["O", 0.8498, 0.0887, 0.8504], ["Si", 0.9458, 0.2787, 0.7166], ["Sr", 0.6423, 0.6638, 0.8537], ["Sr", 0.5028, 0.0261, 0.9444], ["Sr", 0.7984, 0.3917, 0.6584], ["O", 0.8538, 0.9041, 0.4068], ["O", 0.9027, 0.303, 0.8751], ["Sr", 0.0371, 0.8584, 0.6289], ["Sr", 0.7863, 0.1576, 0.7881], ["O", 0.966, 0.6967, 0.6669], ["Sr", 0.053, 0.7221, 0.9133], ["O", 0.9956, 0.9589, 0.6852], ["Sr", 0.7559, 0.9311, 0.5837], ["Si", 0.8633, 0.7128, 0.7887], ["Sr", 0.1593, 0.1411, 0.7818], ["Sr", 0.4569, 0.1847, 0.7996], ["Sr", 0.9563, 0.0037, 0.5269], ["O", 0.1711, 0.5158, 0.728], ["Sr", 0.2701, 0.4712, 0.4684], ["Sr", 0.5085, 0.208, 0.4433], ["O", 0.5762, 0.4561, 0.9352], ["O", 0.5666, 0.885, 0.5631], ["O", 0.5652, 0.2863, 0.5407], ["Sr", 0.5054, 0.7486, 0.4598], ["O", 0.8249, 0.4842, 0.9454], ["O", 0.6441, 0.2542, 0.8737], ["O", 0.3623, 0.3494, 0.4206], ["Si", 0.6263, 0.8981, 0.6604], ["Sr", 0.1296, 0.0943, 0.6754], ["O", 0.5935, 0.6425, 0.7284], ["Si", 0.4899, 0.6647, 0.7566], ["O", 0.4359, 0.7624, 0.5203], ["Sr", 0.7706, 0.6009, 0.5927], ["Si", 0.2754, 0.2358, 0.9552], ["O", 0.7567, 0.2245, 0.6265], ["O", 0.2626, 0.1003, 0.7221]]}, "structure_after_r2scan": {"lattice_angstrom": [[11.81, 0.0, 0.0], [0.0, 11.81, 0.0], [0.0, 0.0, 36.984]], "sites_fractional": [["In", 0.9918, 0.0047, 0.4048], ["In", 0.2428, 0.2426, 0.3915], ["In", 0.0135, 0.5083, 0.398], ["In", 0.23, 0.7326, 0.398], ["In", 0.4601, 0.9519, 0.4003], ["In", 0.7764, 0.2923, 0.4029], ["In", 0.4637, 0.4793, 0.4026], ["In", 0.7609, 0.7614, 0.4003], ["P", 0.1234, 0.3771, 0.3558], ["P", 0.3811, 0.1133, 0.3601], ["P", 0.1166, 0.8779, 0.3625], ["P", 0.3716, 0.6215, 0.3597], ["P", 0.6192, 0.3812, 0.3642], ["P", 0.8729, 0.1384, 0.3626], ["P", 0.6134, 0.8649, 0.3601], ["P", 0.8744, 0.6253, 0.3612], ["In", 0.9959, 0.2477, 0.3191], ["In", 0.2459, 0.9948, 0.3202], ["In", 0.9979, 0.7519, 0.3204], ["In", 0.2507, 0.5004, 0.3181], ["In", 0.5039, 0.2489, 0.3205], ["In", 0.749, 0.0013, 0.3239], ["In", 0.4962, 0.7449, 0.3187], ["In", 0.748, 0.5, 0.3207], ["P", 0.125, 0.125, 0.2794], ["P", 0.375, 0.375, 0.2794], ["P", 0.125, 0.625, 0.2794], ["P", 0.375, 0.875, 0.2794], ["P", 0.625, 0.125, 0.2794], ["P", 0.875, 0.375, 0.2794], ["P", 0.625, 0.625, 0.2794], ["P", 0.875, 0.875, 0.2794], ["In", 0.0, 0.0, 0.2395], ["In", 0.25, 0.25, 0.2395], ["In", 0.0, 0.5, 0.2395], ["In", 0.25, 0.75, 0.2395], ["In", 0.5, 0.0, 0.2395], ["In", 0.75, 0.25, 0.2395], ["In", 0.5, 0.5, 0.2395], ["In", 0.75, 0.75, 0.2395], ["P", 0.125, 0.375, 0.1996], ["P", 0.375, 0.125, 0.1996], ["P", 0.125, 0.875, 0.1996], ["P", 0.375, 0.625, 0.1996], ["P", 0.625, 0.375, 0.1996], ["P", 0.875, 0.125, 0.1996], ["P", 0.625, 0.875, 0.1996], ["P", 0.875, 0.625, 0.1996], ["In", 0.0, 0.25, 0.1597], ["In", 0.25, 0.0, 0.1597], ["In", 0.0, 0.75, 0.1597], ["In", 0.25, 0.5, 0.1597], ["In", 0.5, 0.25, 0.1597], ["In", 0.75, 0.0, 0.1597], ["In", 0.5, 0.75, 0.1597], ["In", 0.75, 0.5, 0.1597], ["P", 0.125, 0.125, 0.1197], ["P", 0.375, 0.375, 0.1197], ["P", 0.125, 0.625, 0.1197], ["P", 0.375, 0.875, 0.1197], ["P", 0.625, 0.125, 0.1197], ["P", 0.875, 0.375, 0.1197], ["P", 0.625, 0.625, 0.1197], ["P", 0.875, 0.875, 0.1197], ["In", 0.9962, 0.0021, 0.0792], ["In", 0.2492, 0.2512, 0.0779], ["In", 0.9996, 0.4978, 0.0785], ["In", 0.2508, 0.7491, 0.0805], ["In", 0.507, 0.9939, 0.08], ["In", 0.7538, 0.2492, 0.0784], ["In", 0.4982, 0.5015, 0.0795], ["In", 0.756, 0.7475, 0.0782], ["P", 0.1338, 0.3902, 0.0372], ["P", 0.3731, 0.1088, 0.042], ["P", 0.1274, 0.877, 0.041], ["P", 0.3687, 0.6213, 0.0395], ["P", 0.6274, 0.3817, 0.0381], ["P", 0.8787, 0.1267, 0.0351], ["P", 0.6442, 0.8849, 0.0368], ["P", 0.8705, 0.6162, 0.0362], ["In", 0.0291, 0.2454, 0.9991], ["In", 0.2553, 0.9819, 0.9966], ["In", 0.0193, 0.7365, 0.0031], ["In", 0.2477, 0.525, 0.9878], ["In", 0.5113, 0.2309, 0.0078], ["In", 0.7366, 0.0328, 0.9904], ["In", 0.4946, 0.7621, 0.0085], ["In", 0.7336, 0.5074, 0.9917], ["Sr", 0.869, 0.8757, 0.8513], ["Si", 0.6021, 0.3474, 0.8389], ["O", 0.122, 0.1123, 0.5186], ["O", 0.6773, 0.7878, 0.6327], ["O", 0.9701, 0.2051, 0.9493], ["O", 0.9596, 0.7878, 0.797], ["O", 0.3665, 0.1471, 0.4854], ["Sr", 0.211, 0.032, 0.8775], ["Sr", 0.336, 0.2658, 0.5374], ["O", 0.4256, 0.7087, 0.5877], ["Sr", 0.7393, 0.2628, 0.5163], ["Sr", 0.6464, 0.0581, 0.868], ["O", 0.0709, 0.6581, 0.5866], ["O", 0.2112, 0.9562, 0.9427], ["Si", 0.5042, 0.7522, 0.5531], ["O", 0.8082, 0.7095, 0.8898], ["Sr", 0.0873, 0.3206, 0.9008], ["Si", 0.0812, 0.2368, 0.5324], ["O", 0.0483, 0.8816, 0.8791], ["O", 0.7411, 0.7587, 0.8113], ["O", 0.9417, 0.0232, 0.5974], ["O", 0.8793, 0.77, 0.5622], ["Si", 0.9325, 0.1972, 0.8457], ["O", 0.0517, 0.2555, 0.7348], ["Sr", 0.7965, 0.6635, 0.5036], ["O", 0.0621, 0.1575, 0.8554], ["Sr", 0.7449, 0.9976, 0.4552], ["Si", 0.2512, 0.5963, 0.7185], ["O", 0.465, 0.363, 0.8424], ["Sr", 0.9247, 0.2287, 0.6041], ["O", 0.9052, 0.4513, 0.6104], ["O", 0.5997, 0.9975, 0.6333], ["O", 0.6521, 0.5388, 0.6489], ["Sr", 0.1751, 0.0389, 0.5799], ["Sr", 0.1428, 0.7857, 0.8243], ["O", 0.9111, 0.389, 0.4242], ["Sr", 0.2235, 0.0236, 0.4672], ["O", 0.1267, 0.2545, 0.5734], ["O", 0.4447, 0.8099, 0.7562], ["O", 0.9333, 0.817, 0.9626], ["O", 0.6145, 0.1444, 0.9716], ["Sr", 0.6506, 0.8546, 0.7582], ["O", 0.3821, 0.0918, 0.575], ["O", 0.1441, 0.5662, 0.8191], ["O", 0.9617, 0.03, 0.4606], ["Sr", 0.4059, 0.3915, 0.9051], ["Sr", 0.0038, 0.7868, 0.7217], ["O", 0.2893, 0.5637, 0.6773], ["Sr", 0.5389, 0.4853, 0.5188], ["O", 0.1994, 0.6746, 0.8787], ["O", 0.1957, 0.1711, 0.9858], ["O", 0.821, 0.7222, 0.7459], ["Sr", 0.3201, 0.8972, 0.7096], ["O", 0.3661, 0.5912, 0.7462], ["O", 0.0911, 0.8479, 0.5492], ["Sr", 0.7749, 0.2509, 0.9293], ["Sr", 0.3265, 0.4698, 0.8066], ["O", 0.6191, 0.2928, 0.7978], ["O", 0.7626, 0.9934, 0.9352], ["O", 0.9508, 0.2467, 0.6717], ["Sr", 0.9706, 0.464, 0.5473], ["Sr", 0.7532, 0.6833, 0.6861], ["O", 0.472, 0.5385, 0.4547], ["O", 0.7733, 0.4786, 0.5297], ["O", 0.8698, 0.5723, 0.7973], ["Sr", 0.7378, 0.786, 0.9433], ["O", 0.3376, 0.8472, 0.4267], ["O", 0.9416, 0.239, 0.5322], ["O", 0.6715, 0.4666, 0.8374], ["O", 0.7034, 0.7517, 0.4528], ["Sr", 0.4018, 0.9201, 0.611], ["O", 0.4563, 0.6612, 0.8085], ["O", 0.6127, 0.6694, 0.5453], ["Sr", 0.2625, 0.6525, 0.5494], ["O", 0.249, 0.9689, 0.8151], ["O", 0.2201, 0.38, 0.9546], ["Sr", 0.7096, 0.4785, 0.7706], ["Si", 0.1568, 0.5514, 0.863], ["Sr", 0.4695, 0.6305, 0.6493], ["O", 0.036, 0.5208, 0.8825], ["Sr", 0.2497, 0.2991, 0.725], ["O", 0.7172, 0.219, 0.4504], ["Sr", 0.0558, 0.5464, 0.6436], ["O", 0.5361, 0.997, 0.4484], ["O", 0.1373, 0.1391, 0.4212], ["Si", 0.5189, 0.6145, 0.9372], ["Sr", 0.561, 0.1844, 0.6], ["O", 0.26, 0.1994, 0.9158], ["O", 0.1211, 0.3351, 0.504], ["O", 0.146, 0.5973, 0.4244], ["O", 0.6012, 0.6386, 0.9742], ["Sr", 0.8309, 0.4949, 0.8808], ["O", 0.7321, 0.0406, 0.5237], ["Sr", 0.5099, 0.0381, 0.5194], ["Sr", 0.9948, 0.2332, 0.4576], ["O", 0.3896, 0.5807, 0.9504], ["O", 0.1422, 0.655, 0.9695], ["O", 0.4429, 0.0228, 0.8733], ["Sr", 0.9925, 0.9959, 0.9348], ["O", 0.9334, 0.2505, 0.8049], ["O", 0.5967, 0.0124, 0.8036], ["O", 0.2793, 0.2766, 0.7858], ["Sr", 0.431, 0.8903, 0.8205], ["Sr", 0.2967, 0.7629, 0.9313], ["Si", 0.0129, 0.734, 0.5535], ["O", 0.4028, 0.8792, 0.9787], ["Sr", 0.0201, 0.4378, 0.7782], ["O", 0.8641, 0.386, 0.7248], ["Sr", 0.8057, 0.0594, 0.6706], ["O", 0.2014, 0.725, 0.721], ["O", 0.5168, 0.736, 0.9156], ["O", 0.0082, 0.6496, 0.5187], ["O", 0.4802, 0.8347, 0.6667], ["O", 0.4033, 0.2544, 0.9634], ["O", 0.2448, 0.4485, 0.87], ["O", 0.6813, 0.8997, 0.6944], ["O", 0.2103, 0.9519, 0.6378], ["O", 0.3367, 0.4792, 0.5275], ["O", 0.8378, 0.1627, 0.7262], ["O", 0.8435, 0.0877, 0.845], ["Si", 0.9271, 0.2636, 0.7158], ["Sr", 0.612, 0.6534, 0.8567], ["Sr", 0.4419, 0.0472, 0.9379], ["Sr", 0.7772, 0.3837, 0.6591], ["O", 0.8455, 0.9085, 0.4049], ["O", 0.8939, 0.2913, 0.8757], ["Sr", 0.019, 0.8512, 0.6292], ["Sr", 0.7569, 0.1507, 0.7849], ["O", 0.9457, 0.687, 0.667], ["Sr", 0.0155, 0.7051, 0.9134], ["O", 0.9752, 0.9473, 0.6854], ["Sr", 0.7366, 0.9225, 0.5814], ["Si", 0.8496, 0.7057, 0.7888], ["Sr", 0.136, 0.1255, 0.7849], ["Sr", 0.4326, 0.1729, 0.8136], ["Sr", 0.943, 0.9998, 0.5273], ["O", 0.1704, 0.4962, 0.7347], ["Sr", 0.258, 0.4673, 0.4679], ["Sr", 0.4998, 0.2069, 0.4436], ["O", 0.5715, 0.5193, 0.9113], ["O", 0.5438, 0.8812, 0.561], ["O", 0.5482, 0.2752, 0.5383], ["Sr", 0.4981, 0.745, 0.4589], ["O", 0.8034, 0.4454, 0.9466], ["O", 0.6373, 0.2592, 0.8712], ["O", 0.3548, 0.3475, 0.4212], ["Si", 0.6083, 0.8811, 0.6575], ["Sr", 0.1068, 0.0878, 0.6779], ["O", 0.5864, 0.636, 0.7478], ["Si", 0.4647, 0.6748, 0.7642], ["O", 0.4184, 0.7518, 0.5181], ["Sr", 0.751, 0.6006, 0.5946], ["Si", 0.2659, 0.2488, 0.9567], ["O", 0.7348, 0.2179, 0.6264], ["O", 0.245, 0.0864, 0.7233]]}, "definitions": "The barrier for holes is the channel's valence edge less the insulator's, and that for electrons is the insulator's conduction edge less the channel's. By our own rule, the glass's valence edge passes over one filled level for every 20 anions, which in oxides usually puts it 0.2 to 0.7 eV under the highest, and with nitrogen can put it further. Its conduction edge passes over up to as many empty levels that are spread over fewer than ten atoms.", "run_times": ["r²SCAN and HSE06 on the channel's crystal in our DFT code (8 atoms): 28 s on 16 vCPUs (AMD EPYC).", "melt, quench and vibrations of the glass with PET-MAD, 6 runs (99 atoms): 1,245 to 2,985 s each on 4 vCPUs (AMD EPYC).", "r²SCAN relaxation of the glass in our DFT code, 6 runs (99 atoms): 154 to 745 s each on 16 vCPUs (AMD EPYC, Intel Xeon).", "levels of the glass in our DFT code, once with HSE06 and twice with dielectric-dependent PBE0, 6 runs (99 atoms): 181 to 401 s each on 16 vCPUs (AMD EPYC, Intel Xeon).", "melt and quench of the insulator on the channel with PET-MAD, 10 runs (243 atoms): 553 to 802 s each on 16 vCPUs (Intel Xeon).", "r²SCAN relaxation of the stack in our DFT code, 10 runs (243 atoms): 340 to 906 s each on 16 vCPUs (AMD EPYC, Intel Xeon)."]}